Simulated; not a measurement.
{"formula": "Bi6WO12", "space_group": "R-3", "property": "point defect", "of": {"defect": "Pb on Bi's site"}, "method": {"name": "r²SCAN+rVV10 supercell at one k-point, searched from several starting structures in PBEsol, relaxed in VASP, given its energies by single points in our DFT code, corrected for its size, and set against HSE06's band edges", "program": "VASP 6.6.1 for the supercells' structures, with our DFT code for their energies, our DFT code for the band edges and the permittivity, and pydefect 0.10.1 for the correction", "known_error": "Twenty-four acceptors' levels were 0.26 eV from measured ones on average, and mostly too deep; formation energies were 0.5 eV off for Schottky and Frenkel pairs, nearly all in halides, and a like calculation of neutral oxygen vacancies was 0.8 eV off. All those tests but the oxygen vacancies' had VASP's energies for the supercells, and not our DFT code's. The cells weren't relaxed again in our DFT code, which would usually change the energies only slightly. A capture's relaxation and emission peak are more sensitive to that."}, "notes": ["Charges from +1 to −1 were calculated, in a supercell of 76 atoms whose images lie 10.4 Å apart. There, at one mean-value k-point, away from Γ, VASP relaxed nine defect structures with PBEsol, and then, with r²SCAN+rVV10, the best at each charge that the defect held. A relaxation stops, often at its first step in the second functional, once it is predicted to gain under 4 meV more in the first or 8 meV in the second, and that gain is counted. One that runs out of steps may have up to 50 meV left. The size correction (after Kumagai and Oba) uses a static permittivity of 37 to 82 by axis.", "Spin–orbit coupling is left out, and could move a level in the 6p shell of Pb by half an eV or more, though hardly one in its 6s shell.", "Only the nearest neighbours are listed, so longer bonds may be left out. In such a compound of Bi and W, HSE06's gap may be too wide as well as too narrow, and the levels' depths err with it. The edges' error also passes into the formation energies of charged states, and of those with a shallow or localised carrier.", "The remaining notes are on the crystal's structure and ground state.", "Without spin–orbit coupling, a wide gap in r²SCAN+rVV10 of an oxide of Bi is typically within about 10% of the measured edge of absorption.", "With spin–orbit coupling a gap in r²SCAN+rVV10 is usually too narrow, so it needn't be nearer the real one than the gap without."], "structure": {"cell": {"a": 10.357, "c": 9.315}, "sites": [["Bi", "18f", 0.0474, 0.2407, 0.6582], ["W", "3a", 0, 0, 0], ["O", "18f", 0.0423, 0.1704, 0.8835], ["O", "18f", 0.0398, 0.2012, 0.3869]], "relaxed_in": "r²SCAN+rVV10", "starting_structure": "a calculated one from the Alexandria database"}, "values": {"host_band_gap_eV": 3.33, "stable_charges": [1, -1], "transition_levels": [{"charges": "+1/-1", "above_valence_band_eV": 1.01, "below_conduction_band_eV": 2.31}], "formation_energy_with_fermi_level_at_valence_band_top_eV": {"+1": -0.31, "0": 0.96, "-1": 1.71}, "formation_energy_with_fermi_level_in_mid_gap_eV": 0.05, "growth_for_these_energies": {"favours_the_defect": "most", "chemical_potentials_from_elements_at_0_K_eV": {"Pb": -1.44, "Bi": -1.72}, "in_equilibrium_with": ["the phases into which the crystal would decompose, in its place", "O₂ gas at 1000 K and 1 bar", "solid Bi₂O₃ from the Materials Project", "solid PbO from the Materials Project"]}, "capture_of_a_carrier": {"charge_before": 0, "captures": "electron", "zero_phonon_line_eV": 2.57, "relaxation_energy_eV": 0.83, "mean_phonon_energy_meV": 53, "huang_rhys_factor": 15.7, "classical_barrier_to_nonradiative_capture_eV": 0.91, "emission_peak_if_radiative_eV": 1.74, "emission_width_at_300_K_eV": 0.56}}, "ground_state": {"method": "r²SCAN+rVV10", "program": "our DFT code", "energy_above_hull_meV_per_atom": 16, "magnetic_order": "none"}, "notes_on_the_results": {"notes": ["Aligned by the mean electrostatic potential, HSE06's valence-band top lies 0.45 eV below r²SCAN+rVV10's, and its conduction-band bottom 0.33 eV above r²SCAN+rVV10's, whose gap is 2.54 eV with the supercell's settings. These values leave out spin–orbit coupling, which narrows the ground state's gap by 0.53 eV. Unless it is said below, a deep level stays put while those edges move, so its depth changes by that edge's shift.", "The formation energies and levels are from single points in our DFT code with r²SCAN+rVV10, at the same k-point, on the structures that VASP relaxed: the perfect cell's and the defect's at charges of +1, 0 and −1, and also as the trapped hole distorts it. The elements' energies are our DFT code's too, as the chemical potentials are. The structures, the spins, the orbitals that decide which states count and the relaxation that follows a capture are VASP's. So are r²SCAN's own gap and band edges above, and the energy by which the perfect crystal traps a carrier, which therefore compares only roughly with the energies here.", "The level (+1/−1) takes more than one electron at once (negative U), and there the charge 0 lies 0.26 eV higher.", "At a charge of −1, it has 6 O at 2.33 to 2.83 Å, where Bi had 6 O at 2.16 to 2.88 Å. At a charge of +1, it has 6 O at 2.17 to 2.43 Å, where Bi had 4 O at 2.16 to 2.56 Å.", "These energies put the crystal 16 meV per atom above its competing phases of other formulas, which is within the functional's error, so it is taken as level with them, which narrows the chemical potentials' range or fixes them.", "At a charge of 0 the defect can capture an electron from the conduction-band bottom, which frees 2.57 eV. The atoms then move, by 3.2 amu^½ Å in mass-weighted distance, and give 0.83 eV to phonons, so the emission peaks at 1.74 eV. Of that relaxation, 0.26 eV is the correction for the cell's size, mostly for the ions' polarisation beyond it. The motion and its forces are only those within the cell. By the forces that set off that motion, the phonons' mean energy is 53 meV, and so the Huang–Rhys factor is 16. That makes the band 0.50 eV wide at half its height in the cold, and 0.56 eV at 300 K. The two states' parabolas cross 0.91 eV up, which is the classical barrier to capture without light. Any error in HSE06's gap passes into these energies. This capture is at the level (0/−1), 0.75 eV above the valence-band top and 2.57 eV below the conduction-band bottom. That isn't among the levels above, since the state at a charge of 0 misses being stable by 0.26 eV where it comes nearest. In that state, with one unpaired electron and 68% of the atoms' spin on one Pb and four O, it has 7 O at 2.26 to 2.76 Å, where Bi had 6 O at 2.16 to 2.84 Å. Stiff modes rule the phonons' mean energy, so the Huang–Rhys factor is a lower bound. The electron is taken from its band's edge, though by this method it first traps itself in this crystal, by 0.23 eV, which would lower the zero-phonon line by as much. In our tests in GaN, this method's emission peaks were 0.15 to 0.9 eV too low.", "O₂ is taken as no richer than at 1000 K and 1 bar, and all else is at 0 K. With the Fermi level less than 0.31 eV above the valence-band top, or less than 1.61 eV below the conduction-band bottom, its energy is below zero, so it would form until it had pushed the Fermi level back."]}, "run_times": {"this_property": ["Our DFT code, r²SCAN single point, 2 runs (19 atoms): 6 s (54 k-points) and 16 s (162 k-points) on 4 vCPUs (Intel Xeon 6975P-C).", "Our DFT code, r²SCAN single point with band energies, 3 runs (19 atoms): from 12 s (54 k-points, bands at 40 k-points) to 15 s (54 k-points, bands at 47 k-points) on 4 vCPUs, summing to 39 s.", "Our DFT code, HSE06 single point with band energies (19 atoms, 54 k-points, bands at 3 k-points): 2.0 min on 16 vCPUs (AMD EPYC).", "Our DFT code, r²SCAN DFPT Γ-point phonons, permittivity and Born charges with their ground state (19 atoms, 4×4×4 k-mesh, further k-points of its own for the field's response): 67 s on 16 vCPUs (AMD EPYC).", "pydefect, finite-size charge corrections, 18 runs: 2 to 5 s each on 4 vCPUs (AMD EPYC), summing to 56 s.", "Our DFT code, r²SCAN+rVV10 single point, 5 runs (76 atoms, 1 k-point): from 54 s to 2.2 min (spin-polarised) on 4 vCPUs (Intel Xeon), summing to 7.0 min.", "Our DFT code, r²SCAN+rVV10 single point with band energies, 2 runs (19 atoms, 80 k-points): 26 s (bands at 4 k-points) and 39 s (bands at 14 k-points) on 4 vCPUs (Intel Xeon).", "Its runs, timed or not, include those on the perfect crystal, and any on an element, but not those behind its hull of competing phases."]}}